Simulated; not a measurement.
{"formula": "Zn2V3O8", "space_group": "P6_3mc", "property": "magnetic ordering temperature, exchange couplings and magnons", "method": {"name": "r²SCAN+U (U = 1 eV on V) fit to collinear orders' energies, with a classical Monte Carlo", "program": "The DFT code and UppASD 6.0.2", "known_error": "On oxides and fluorides with a U it was mostly too low, and came within a quarter of the measured ordering temperature for 7 of 9 in our first test but only 1 of 11 in a second, where it gave 0.1 to 2 times the measured one, and it was far too high for a ferromagnetic iodide."}, "notes": ["These values belong to the calculated collinear order, which may well not be the real one, and another order would have others.", "The couplings are from the energies of collinear orders, with the relaxed crystal held. 12 runs were made, in cells of up to 52 atoms. The k-meshes have 45 to 75 points.", "The Curie–Weiss temperature is much rougher than an ordering temperature, and can have the wrong sign where couplings compete.", "A coupling's neighbours are the number of such pairs that an atom of its first site has, on average.", "With the same couplings, quantum spins S would have mean-field and Curie–Weiss temperatures (S + 1)/S times as large as these classical ones.", "With a U the couplings and magnons may still be too strong. Classical spins order too low, which can hide that in the temperature.", "The remaining notes are on the crystal's structure and ground state.", "r²SCAN+U can choose the wrong magnetic order, or give one to a crystal that really has none.", "A U can give moments to a compound with one d electron that really has none, as it does the metal SrVO₃, and VO₂, whose ions really pair."], "caution": "The crystal's structure or ground state is in some doubt; see the notes after the results.", "values": {"curie_temperature_K": 62, "mean_field_temperature_K": 128, "curie_weiss_temperature_K": 128, "model_keeps_the_order": true, "magnon_bandwidth_meV": 98, "spin_wave_stiffness_meV_Å2": 73, "exchange_stiffness_pJ_per_m": 0.64, "mean_spins_with_what_they_induce_μB": {"V": 1.0}, "chief_couplings": [{"pair": "V–V", "distance_Å": 2.8, "neighbours": 2, "J_meV": 11.4}, {"pair": "V–V", "distance_Å": 3.0, "neighbours": 2, "J_meV": 3.9}, {"pair": "V–V", "distance_Å": 4.96, "neighbours": 4, "J_meV": 0.19}, {"pair": "V–V", "distance_Å": 5.03, "neighbours": 4, "J_meV": 0.28}, {"pair": "V–V", "distance_Å": 5.7, "neighbours": 2, "J_meV": 0.1}, {"pair": "V–V", "distance_Å": 5.8, "neighbours": 4, "J_meV": 0.09}]}, "structure": {"cell": {"a": 5.806, "c": 9.385}, "sites": [["Zn", "2b", "1/3", "2/3", 0], ["Zn", "2b", "1/3", "2/3", 0.3998], ["V", "6c", 0.161, 0.839, 0.6813], ["O", "2a", 0, 0, 0.0689], ["O", "2b", "1/3", "2/3", 0.791], ["O", "6c", 0.1632, 0.8368, 0.2792], ["O", "6c", 0.4832, 0.5168, 0.5624]], "relaxed_in": "r²SCAN+U (U = 1 eV on V)", "starting_structure": "a calculated one from the Materials Project"}, "ground_state": {"method": "r²SCAN+U", "program": "dft", "energy_above_hull_meV_per_atom": 35, "magnetic_order": "ferromagnetic", "kind_of_order_is_decided_in_this_method": false}, "notes_on_the_results": {"notes": ["They are fitted to E = −Σ J e·e over pairs of unit vectors, so a positive J favours parallel spins. There are 7 couplings, out to 5.8 Å, which take in those of longer bonds. Of the couplings, 1 is too small to tell from none, and taken as none. The fit has no separate term for one bond within that reach, at 5.81 Å, so its coupling is either missing or taken in by others. The fit misses the energies by 0.11 meV per spin, where those energies span 22 meV per spin.", "All of one atom's couplings add up to: V +33.1 meV.", "In the model this order is stable against every small turn, so no spiral, canting or other order lies lower.", "The magnons are from linear spin-wave theory without anisotropy. Their stiffness is the geometric mean of three principal values that run from 28 to 120 meV Å².", "The remaining notes are on the crystal's structure and ground state.", "Another structure of this formula, one from the Materials Project in space group P31c, lies 7 meV per atom below the crystal.", "The magnetic order is undecided, since the lowest states are too close to rank with confidence."]}, "run_times": {"this_property": ["r²SCAN+U single point, 10 runs (spin-polarised): from 20 s (26 atoms, 75 k-points) to 48 s (52 atoms, 45 k-points) on 16 vCPUs (AMD EPYC), summing to 5.5 min.", "r²SCAN+U single point, 2 runs (26 atoms, 75 k-points, spin-polarised): 28 to 37 s each on 4 vCPUs (AMD EPYC).", "UppASD, classical Heisenberg Monte Carlo temperature scan with the model's ground state and spin waves (6 spins and 54 couplings per cell, supercells of some thousands of spins): 38 s on 16 vCPUs (AMD EPYC).", "Together these used 1.7 vCPU-hours."]}}